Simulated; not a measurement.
{"formula": "SmCoC2", "space_group": "Amm2", "property": "Bader charges", "method": {"name": "r²SCAN, with Bader's analysis of the density", "program": "our DFT code", "known_error": "In our tests on ten compounds of lanthanides with 4f in the core, our DFT code's charge on the lanthanide was 0.03 to 0.08 e higher than VASP's, and no other element's differed by more."}, "notes": ["A Bader charge is not an oxidation state: in a salt it's usually smaller, and in an alloy it also counts how the atoms share the space.", "Our own script averages the atoms' charges, and gives any maximum of the density on a bond between two like atoms of a non-metal or metalloid to those atoms.", "Electrons between the atoms, as in an electride, count as an atom's unless the density has a maximum there.", "The remaining notes are on the crystal's structure and ground state.", "A real form can lie above another if it is made at high pressure or temperature. DFT can also misrank two forms, as r²SCAN puts rutile above anatase, and hcp Co above bcc.", "Sm is calculated as trivalent, with its 4f electrons held in the core, so their moment and levels are left out. Its PAW file is pslibrary's, regenerated with an added f projector that was set by agreement with VASP.", "r²SCAN puts the magnetic metals Cr, Fe and Co too low in energy beside many of their compounds, so one that has been made can seem unstable, most of all where that element is among its competing phases."], "values": {"mean_charges_e": {"Sm": 1.75, "Co": 0.14, "C": -0.94}, "mean_basin_volumes_Å3": {"Sm": 16.2, "Co": 12.6, "C": 10.7}}, "structure": {"cell": {"a": 3.715, "b": 4.489, "c": 6.015}, "sites": [["Sm", "2a", 0, 0, 0], ["Co", "2b", 0.5, 0, 0.386], ["C", "4e", 0.5, 0.1531, 0.6932]], "relaxed_in": "r²SCAN", "starting_structure": "a calculated one from the Materials Project"}, "ground_state": {"method": "r²SCAN", "program": "our DFT code", "energy_above_hull_meV_per_atom": 16, "magnetic_order_without_4f_moments": "none"}, "notes_on_the_results": {"notes": ["The remaining notes are on the crystal's structure and ground state.", "The crystal lies 16 meV per atom above another structure of this formula, one from the Materials Project in space group Cc."]}, "run_times": {"this_property": ["Our DFT code, r²SCAN single point with Bader charges (4 atoms, 4,050 k-points): 44 s on 4 vCPUs (AMD EPYC)."]}}